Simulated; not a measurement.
{"formula": "Mn5Al2SiB2", "space_group": "P4/mbm", "property": "plasma frequency and Fermi velocity", "method": {"name": "r²SCAN", "program": "The DFT code and BoltzTraP2 26.3.1", "known_error": "In our tests on 28 metals, its plasma frequencies missed the measured ones by 13% in the median and were mostly too high, most of all in the magnets Fe and FeSn, at 1.7 and 2.6 times the measured."}, "notes": ["BoltzTraP2 interpolated the bands from 270 irreducible k-points. The sums over the Fermi surface are at 300 K, without spin–orbit coupling. The plasma frequency is Drude's, unscreened. All electrons are taken to have one mean free path λ, which isn't calculated. Correlations that make electrons heavier are left out.", "These are the figures of the magnetic order that is given, and can change much with that order.", "The remaining notes are on the crystal's structure and ground state.", "r²SCAN can give a metal moments that are too large, or that the real one lacks, and can choose the wrong order."], "values": {"plasma_frequency_eV": 2.7, "rms_fermi_velocity_1e5_m_per_s": 2.71, "resistivity_times_mean_free_path_1e-16_ohm_m2": 20.2, "lowest_plasma_frequency_eV": 2.35, "highest_plasma_frequency_eV": 3.3, "resistivity_times_mean_free_path_along_best_axis_1e-16_ohm_m2": 15.0, "resistivity_times_mean_free_path_along_worst_axis_1e-16_ohm_m2": 24.5, "spin_polarisation_of_current_percent": -13}, "structure": {"cell": {"a": 8.757, "c": 2.789}, "sites": [["Mn", "2c", 0, 0.5, 0.5], ["Mn", "8j", 0.0649, 0.2111, 0.5], ["Al", "4g", 0.1785, 0.6785, 0], ["Si", "2a", 0, 0, 0], ["B", "4g", 0.3724, 0.8724, 0]], "relaxed_in": "r²SCAN", "starting_structure": "a calculated one from the Alexandria database"}, "ground_state": {"method": "r²SCAN", "program": "dft", "energy_above_hull_meV_per_atom": 130, "magnetic_order": "ferromagnetic"}, "notes_on_the_results": {"notes": ["The plasma frequency is 2.35 eV in the ab plane and 3.30 along c, with a root mean square of 2.70.", "The resistivity times λ is 24.5 × 10⁻¹⁶ Ω m² in the ab plane and 15.0 along c, with a harmonic mean of 20.2.", "The mean plasma frequency is 1.79 eV for the majority spin and 2.03 eV for the minority spin, which add in squares. In these sums the two spins have 0.08 and 0.32 states per eV and atom, with root-mean-square velocities of 3.93 and 2.28 × 10⁵ m/s. With one relaxation time, the current's spin polarisation is 13%, in favour of the minority spin."]}, "run_times": {"this_property": ["r²SCAN single point with band energies, 5 runs (20 atoms, 384 k-points, spin-polarised): from 23 s (bands at 120 k-points) to 1.8 min (bands at 320 k-points) on 16 vCPUs, summing to 4.1 min.", "BoltzTraP2, band interpolation and Boltzmann transport, 3 runs (20 atoms, 24 bands): from 7 s (54 irreducible k-points) to 9 s (270 irreducible k-points) on 4 vCPUs (AMD EPYC), summing to 23 s.", "Together these used 67 vCPU-minutes."]}}